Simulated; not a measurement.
{"formula": "Nb3Ga", "space_group": "Pm-3n", "property": "pair of antisites", "of": {"defect": "Ga and Nb on each other's sites", "charge": 0}, "method": {"name": "r²SCAN supercell, relaxed in a fixed cell", "program": "dft", "known_error": "It wasn't checked against measurement; in our tests larger cells changed it by up to 0.52 eV, and may change it by more where the two atoms aren't neighbours or leave their sites."}, "notes": ["Two nearby atoms of unlike elements, from among Ga and Nb, were exchanged in a supercell of 64 atoms that repeats every 10.3 Å, and all atoms were relaxed in the fixed cell."], "structure": {"cell": {"a": 5.164}, "sites": [["Nb", "6c", 0.25, 0, 0.5], ["Ga", "2a", 0, 0, 0]], "relaxed_in": "r²SCAN", "starting_structure": "a measured one from the Crystallography Open Database"}, "values": {"energy_to_exchange_two_nearby_atoms_eV": -0.09}, "ground_state": {"method": "r²SCAN", "program": "dft", "energy_above_hull_meV_per_atom": 45, "magnetic_order": "none"}, "notes_on_the_results": {"notes": ["The pair is Ga–Nb (2.89 Å), whose exchange takes −0.09 eV. Since that is below zero, the crystal is lower with some atoms exchanged than in this order.", "The mean distance to the atoms that were nearest to each site goes from 2.89 to 2.90 Å with Nb on Ga's site (11 Nb and 1 Ga) and from 2.79 to 2.83 Å with Ga on Nb's site (3 Nb and 3 Ga, which end at 2.64 to 2.98 Å).", "A learned potential (PET-OMat) gave DFT its first guess, and found no other low minimum by pushing the atoms around this pair, leaving aside any in which it goes back."]}, "run_times": {"this_property": ["The learned potential PET-OMat, relaxations of a supercell with an antisite pair (64 atoms, 1 defect position): 22 s on 16 vCPUs (AMD EPYC).", "r²SCAN relaxation in a fixed cell, 2 runs (64 atoms, 3×3×3 k-mesh): 60 s (4 steps) and 82 s (6 steps) on 16 vCPUs (AMD EPYC).", "r²SCAN single point, 3 runs (64 atoms): from 2.1 min (3×3×3 k-mesh, spin-polarised) to 3.9 min (128 k-points) on 16 vCPUs (AMD EPYC), summing to 8.1 min.", "r²SCAN single point, 2 runs (8 atoms): 6 s (6×6×6 k-mesh) and 10 s (1,024 k-points) on 4 vCPUs (AMD EPYC).", "Together these used 2.9 vCPU-hours.", "Its runs, timed or not, include those on the perfect crystal."]}}